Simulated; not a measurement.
{"fragment": "F", "formula": "F", "covered_by": "F*, 14 in the cell, or 13.6 a nm²", "face": "Ir(111)", "about": "Part of a network of reactions for the thermal atomic layer deposition of Ir on itself. The slab was cut from the crystal at rev-vdW-DF2's lattice (a = 3.859 Å), and is 11.1 Å thick, with its lowest 67% of atoms held. In rev-vdW-DF2's tests of this slab with Cl, CO and an adatom, a finer k-mesh than the energies' moved an energy of adsorption by up to 0.02 eV (1.0%), a wider cell (where the site was the same) by 0.05 eV (2.3%), and more held layers by 0.06 eV (2.9%), where the percentages are of those energies' mean size.", "method": "Plane-wave PAW DFT in our DFT code. rev-vdW-DF2 made the structures and vibrations, from starts that learned potentials proposed, and r²SCAN+rVV10, optB88-vdW and RPBE are single points on those structures. optB88-vdW is close kin to rev-vdW-DF2, so their agreement shows little. RPBE has no dispersion, so it binds large fragments too weakly, to the slab and to each other. A star marks what is adsorbed. Energies are electronic, with no zero-point energy unless they say so. PET-MAD ran with D3 dispersion. The slab is Ir96, with its lowest 64 atoms held, in a cell of 1.03 nm² by 25 Å, with a dipole correction. Its k-mesh is 2×2 shifted for structures and 3×3 shifted for energies, which are extrapolated from a Gaussian smearing of 0.2 eV. Each energy had a search for lower electronic states. rev-vdW-DF2's also tested for a magnet, and the other methods have spin only where it found one. In a bond or a structure the slab's atoms are marked (s) and the layer's (l), and z is from the slab's highest atom under the layer alone. Atoms count as bonded within 1.22 times the sum of their covalent radii plus 0.1 Å, and hollows of different stacking aren't told apart. Wavenumbers are with the slab held still, so by the reduced mass the stretch of a bond to one of its atoms is too low, by up to about half where that atom is much the lighter. The layer is held still too, so the stretch of a heavy atom's bond to one of its light atoms can be several times too low. The layer's copies are spectators, and whatever the equation names is added to them. Every structure has that same count, which stay whole on the slab but are arranged anew, and its energy is taken against the layer alone, as its own search arranged it, which needn't be the lowest way. What is added can squeeze the spectators into the rest of a small cell, which can cost more than on a wide face at this coverage. Only a metal atom that is added, bare or in a complex, may bond to spectators, and not if one of its ligands is their like. Any other bond to one counts as another species, and so as another step. Whether such a layer would form, or last at a process's temperature, isn't tested here.", "the_layer_alone_in_rev-vdW-DF2": {"copies_by_their_bonds": {"F to 1 Ir": 14}}, "known_errors": ["Against 9 binding energies of H, O and small molecules on Ru, Rh and Ir, derived from measurements, the mean absolute error was 0.33 eV (29% of the mean size) in rev-vdW-DF2, 0.49 (43%) in r²SCAN+rVV10, 0.33 (29%) in optB88-vdW and 0.29 (25%) in RPBE. In rev-vdW-DF2, all of them were too strong. RPBE's error is mostly that of NH₃ and two alkanes, which it binds too weakly or not at all. In rev-vdW-DF2, 7 differences between them of over 0.2 eV (0.61 on average) were 25% off, and 100% had the right sign. So rev-vdW-DF2 missed our pass mark (0.2 eV and 25%, with differences under 50% off and 85% right in sign). Trends between faces are barely tested. No measured case had a halogen, a precursor or a large ligand, or was on Mo or a compound.", "That check is of clean faces. Among spectators only two values were checked, water's binding among O on Ru and CO's barrier to burning among O on Rh (with 0.44 of a layer, against the measured 0.5), and the mean absolute error was 0.18 eV (20% of the mean size) in rev-vdW-DF2, 0.33 (37%) in r²SCAN+rVV10, 0.18 (21%) in optB88-vdW and 0.27 (30%) in RPBE. These are too few for a pass.", "A lower arrangement may exist. A fragment that is no step's reactant has seldom had such a start.", "Of 161 random states and tops on covered faces, a search twice as long from another seed found one lower by over 0.1 eV for 29 (18%), by 1.12 eV at most, and only a higher one for 25. It found one for 1 of the 2 that had none.", "In 14 random cases with no spin in the narrower cells, VASP's r²SCAN+rVV10 gave the saddles' heights over their two ends within 0.008 eV of this program's on average (1.0% of their mean size), and 0.04 eV at worst."], "search": "The learned potential PET-MAD relaxed 56 starts, and then 32 changes to the lowest. Another learned potential relaxed the lowest again. DFT relaxed 2 of the proposed structures.", "reaction": "F(g) → F*", "its_energy_eV": {"covered": {"rev-vdW-DF2": -3.57, "r²SCAN+rVV10": -3.45, "optB88-vdW": -3.51, "RPBE": -2.92, "range": "0.65 eV, 19% of their mean size (0.12 eV without RPBE)", "signs": "agree"}, "clean": {"rev-vdW-DF2": -3.64, "r²SCAN+rVV10": -3.52, "optB88-vdW": -3.62, "RPBE": -3.18}}, "rise_from_the_clean_face_eV": {"rev-vdW-DF2": 0.07, "r²SCAN+rVV10": 0.07, "optB88-vdW": 0.1, "RPBE": 0.27, "range": "0.20 eV, 157% of their mean size (0.03 eV without RPBE)", "signs": "agree"}, "in_rev-vdW-DF2": {"bonded": "F to 1 Ir", "bonded_on_the_clean_face": "F to 1 Ir", "bonds_to_the_slab_Å": {"F1–Ir(s)": [1.9]}, "bader_charge_e": -0.44, "work_function_eV": {"the_layer_alone": 8.56, "with_it": 8.66}, "wavenumbers_cm-1": "168 206 577", "to_the_nearest_spectators_Å": ["F1–F(l) 2.68", "F1–F(l) 2.68", "F1–F(l) 2.75"], "structure_Å": "F1 0.00 0.00 1.89; Ir(s) -0.02 -0.02 -0.01; F(l) -1.34 2.32 1.88; F(l) 2.68 0.00 1.88; F(l) -2.75 -0.04 1.88"}, "run_times": ["a search for a fragment's layers with the learned potential PET-MAD (118 atoms): 2,085 s on 16 vCPUs (AMD EPYC).", "anneals by molecular dynamics, and relaxations with a learned potential, and not DFT (110 atoms): 94 s on one shared H100.", "relaxations with a learned potential, and not DFT, 2 runs (110 to 111 atoms): 1 s each on one shared H100.", "rev-vdW-DF2 relaxation of a slab in our DFT code, 6 runs (110 to 111 atoms): 66 to 224 s each on 16 vCPUs (AMD EPYC, Intel Xeon).", "rev-vdW-DF2 single point on a slab in our DFT code, with a search for lower electronic states, 4 runs (110 to 111 atoms): 44 to 1,139 s each on 16 vCPUs (AMD EPYC, Intel Xeon).", "a search for a fragment's poses with the learned potential PET-MAD (97 atoms): 52 s on 16 vCPUs (AMD EPYC).", "a search for a fragment's poses among spectators with the learned potential PET-MAD (111 atoms): 259 s on 16 vCPUs (AMD EPYC).", "r²SCAN+rVV10 single point on a slab in our DFT code, with a search for lower electronic states, 2 runs (110 to 111 atoms): 354 to 1,004 s each on 16 vCPUs (Intel Xeon).", "optB88-vdW single point on a slab in our DFT code, with a search for lower electronic states, 2 runs (110 to 111 atoms): 105 to 112 s each on 16 vCPUs (Intel Xeon).", "RPBE single point on a slab in our DFT code, with a search for lower electronic states, 2 runs (110 to 111 atoms): 83 to 104 s each on 16 vCPUs (AMD EPYC, Intel Xeon).", "rev-vdW-DF2 force constants of an adsorbate by finite differences in our DFT code (111 atoms): 223 s on 16 vCPUs (Intel Xeon)."]}